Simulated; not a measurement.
{"formula": "Zn2(O2)F4", "space_group": "C2/m", "property": "magnetic ground state among collinear orders", "method": {"name": "r²SCAN+rVV10", "program": "dft", "known_error": "On insulators without a U in our tests, it told rightly whether a magnet has a net moment or is an antiferromagnet in 124 of 135, missed measured ordered moments by 0.4 μB on average, and gave an order to 9 of 22 that really have none. Its competing phases and elements may have used any of our builds. Put on one zero, their energies agreed within 0.13 meV per atom in nine of ten, but about one magnetic run in fifty ended in another state."}, "notes": ["The moments are spins alone, and a site's is that within a sphere whose radius is about 0.4 of its atom's shortest bond.", "Where the moments lie on non-metals, the gap in r²SCAN+rVV10 can be far narrower than a hybrid functional's."], "caution": "Some of these results are doubtful; see the notes after them.", "structure": {"cell": {"a": 5.417, "b": 3.12, "c": 12.042, "beta": 98.16}, "sites": [["Zn", "4i", 0.2203, 0, 0.1689], ["O", "4i", 0.0345, 0, 0.5496], ["F", "4i", 0.1381, 0, 0.9108], ["F", "4i", 0.421, 0, 0.7506]], "relaxed_in": "r²SCAN+rVV10", "starting_structure": "a calculated one from the Alexandria database"}, "values": {"magnetic_order": "antiferromagnetic", "kind_of_order_is_decided_in_this_method": true, "net_moment_μB_per_formula_unit": 0.0, "site_moments_μB": {"O": [0.57, -0.57]}, "list_of_orders": [{"order": "spins opposed in half of the O–O pairs at 2.96 Å, 2/3 at 3.13 Å, none at 5.09 Å and half at 10.79 Å", "energy_meV_per_magnetic_atom": -10.2}, {"order": "the ground state's order (spins opposed in half of the O–O pairs at 2.96 Å, 2/3 at 3.13 Å, all at 5.09 Å and half at 10.79 Å)", "energy_meV_per_magnetic_atom": -10.2}, {"order": "parallel spins", "energy_meV_per_magnetic_atom": 0}, {"order": "spins opposed in none of the O–O pairs at 2.96 Å, none at 3.13 Å, none at 5.09 Å and all at 10.79 Å", "energy_meV_per_magnetic_atom": 0.0}]}, "ground_state": {"method": "r²SCAN+rVV10", "program": "dft", "energy_above_hull_meV_per_atom": 71}, "notes_on_the_results": {"notes": ["By their coarse meshes of k-points, the list's energies can be several meV off.", "Spins are parallel out to 1.20 Å, and opposed in 2/3 of the O–O pairs at 3.12 Å and in half at 3.18 Å. The spins form alternating (110) layers, 2.7 Å apart.", "This is the lowest state found from 12 collinear starts. The list's distances and energies, per O, are from rougher runs with fewer k-points, on the structure relaxed from parallel spins. With the two compared states relaxed and with the full k-points, this state lies 15.5 meV per O below parallel spins. The list leaves out further states, from +1.5 up.", "In its magnetic order, a distortion strains the crystal by up to 0.7% and shifts atoms by up to 0.05 Å, which is averaged out in the structure that is given."]}}